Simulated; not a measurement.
{"formula": "Sr2Rh4BiAs3", "space_group": "P-4m2", "property": "relaxed structure and formation energy", "method": {"name": "r²SCAN", "program": "our DFT code", "known_error": "On compounds other than oxides and halides in our tests, it missed measured formation enthalpies by 0.06 eV per atom and volumes by 1.6% on average. Its competing phases and elements may have used any of our builds. Put on one zero, their energies agreed within 0.13 meV per atom in nine of ten, but about one magnetic run in fifty ended in another state."}, "notes": ["A learned potential took the relaxation's first steps, and DFT finished it. No distortion of lower symmetry was looked for, except any that an order of spins or orbitals brings, so the crystal may be unstable against one.", "The values with spin–orbit coupling rest on a further run, with no atom moved and the spins started along c. All the others leave it out. In our tests on six compounds, our DFT code and VASP differed by 0.01 eV per atom on average in the coupling's effect on the formation energy.", "The hull is built from a list of measured and predicted phases of these elements, in the same method. Most of those were relaxed by a learned potential and then loosely by DFT, which in a few left the potential's cell as it was.", "In our tests the cohesive energies of 22 transition metals missed by 0.4 eV per atom on average, and a compound carries its elements' errors in proportion.", "Without spin–orbit coupling, which lowers free atoms of Tl, Pb, Bi and Po, the cohesive energy is too high.", "The states at the Fermi level are averaged over about 0.1 eV.", "A label such as Rh1 counts that element's sites, in the structure's order.", "Our list of phases has no other structure of this formula, so none was compared."], "caution": "Some of these results are doubtful; see the notes after them.", "values": {"formation_energy_eV_per_atom": -0.702, "energy_above_hull_meV_per_atom": 110, "cohesive_energy_eV_per_atom": 4.33, "band_gap_eV": 0.0, "states_at_fermi_level_per_eV_per_atom": 0.53, "unenhanced_sommerfeld_coefficient_mJ_per_K2_per_mol_of_atoms": 1.26, "density_g_per_cm3": 8.47, "volume_Å3_per_atom": 20.0, "magnetic_order": "ferromagnetic", "kind_of_order_is_decided_in_this_method": false, "net_moment_μB_per_formula_unit": 0.61, "formation_energy_with_spin_orbit_eV_per_atom": -0.687, "band_gap_with_spin_orbit_eV": 0.0, "states_at_fermi_level_with_spin_orbit_per_eV_per_atom": 0.55, "dimensions_of_bonding": 3, "is_polar": false, "nearest_neighbours_Å": {"Rh–As": 2.44, "Rh–Bi": 2.65, "Sr–Rh": 3.32}, "neighbours": {"Sr": "8 Rh (4 at 3.32 and 4 at 3.34 Å), 6 As (4 at 3.34 and 2 at 3.46 Å) and 2 Bi at 3.46 Å [1 more As at 3.79 Å]", "Rh1 and Rh2": "4 As at 2.53 Å, 4 Rh at 3.10 Å and 4 Sr at 3.34 Å [RhAs₄ tetrahedron, angles 105 to 120°]", "Rh3": "3 As (1 at 2.44 and 2 at 2.65 Å), 2 Bi at 2.65 Å and 4 Sr at 3.32 Å", "Bi": "4 Rh at 2.65 Å, 4 As at 3.10 Å and 4 Sr at 3.46 Å", "As1": "4 Rh at 2.65 Å, 4 Bi at 3.10 Å and 4 Sr at 3.46 Å [distorted AsRh₄Bi₄Sr₄ cuboctahedron]", "As2": "5 Rh (1 at 2.44 and 4 at 2.53 Å) and 4 Sr at 3.34 Å"}, "lowest_mixture_of_other_formulas": [{"formula": "Sr6Rh30As19", "space_group": "P3", "share_of_atoms": 0.463, "formation_energy_eV_per_atom": -0.72, "structure_is_from": "the Materials Project"}, {"formula": "SrRh2As2", "space_group": "I4/mmm", "share_of_atoms": 0.35, "formation_energy_eV_per_atom": -0.89, "structure_is_from": "the Materials Project"}, {"formula": "SrBi", "space_group": "P-62m", "share_of_atoms": 0.155, "formation_energy_eV_per_atom": -1.019, "structure_is_by_analogy": true}, {"formula": "SrRh4Bi12", "space_group": "Im-3", "share_of_atoms": 0.032, "formation_energy_eV_per_atom": -0.282, "structure_is_from": "Alexandria"}], "energy_above_that_mixture_meV_per_atom": 110}, "structure": {"cell": {"a": 4.386, "c": 10.396}, "sites": [["Sr", "2g", 0, 0.5, 0.2422], ["Rh", "1a", 0, 0, 0], ["Rh", "1b", 0.5, 0.5, 0], ["Rh", "2g", 0, 0.5, 0.6434], ["Bi", "1c", 0.5, 0.5, 0.5], ["As", "1d", 0, 0, 0.5], ["As", "2g", 0, 0.5, 0.8779]], "relaxed_in": "r²SCAN", "before_relaxation": {"source": "a calculated one from the Alexandria database", "space_group": "P-4m2", "cell": {"a": 4.373, "c": 10.669}, "sites": [["Sr", "2g", 0, 0.5, 0.2417], ["Rh", "1a", 0, 0, 0], ["Rh", "1b", 0.5, 0.5, 0], ["Rh", "2g", 0, 0.5, 0.6468], ["Bi", "1c", 0.5, 0.5, 0.5], ["As", "1d", 0, 0, 0.5], ["As", "2g", 0, 0.5, 0.876]]}}, "notes_on_the_results": {"notes": ["Through its 6 As, Sr shares faces with 2 Sr, edges with 2 Sr, 9 Rh and 2 Bi, and corners with 8 Sr (Sr–As–Sr 127 to 136°), 10 Rh and 4 Bi. Through their 4 As, Rh1 and Rh2 each share edges with 4 Sr and 4 Rh, and corners with 8 Sr and 8 Rh (Rh–As–Rh 120°). Through its 3 As, Rh3 shares edges with 5 Sr and 2 Bi, and corners with 2 Sr, 10 Rh (Rh–As–Rh 108 to 120°) and 4 Bi. Through its 4 As, Bi shares edges with 4 Sr, 4 Rh and 4 Bi, and corners with 8 Sr, 8 Rh and 4 Bi (Bi–As–Bi 180°).", "The formation energy is relative to fcc Sr (ferromagnetic in r²SCAN, unlike the real metal; the moments lower that metal by about 8 meV per Sr atom), fcc Rh, rhombohedral Bi and black As (not its usual form).", "The magnetic order is undecided, since the lowest states are too close to rank with confidence. DFT often gives a metal weak moments that the real one lacks, so this one's may not be real."]}, "run_times": {"relaxation_and_ground_state": ["The learned potential PET-MAD, first guess at the structure, which DFT may not use (10 atoms): 19 s on 4 vCPUs (AMD EPYC).", "Our DFT code, r²SCAN single point, 7 runs (10 atoms): from 17 s (192 k-points, light settings) to 51 s (192 k-points, spin-polarised, light settings) on 4 vCPUs (Intel Xeon), summing to 4.0 min.", "Our DFT code, r²SCAN single point, 12 runs (spin-polarised): from 25 s (10 atoms, 432 k-points) to 2.2 min (40 atoms, 49 k-points, light settings) on 16 vCPUs (Intel Xeon), summing to 13 min.", "Our DFT code, r²SCAN relaxation, 4 runs (spin-polarised): from 25 s (10 atoms, 196 k-points, 5 steps) to 85 s (20 atoms, 256 k-points, 4 steps) on 16 vCPUs (Intel Xeon), summing to 3.7 min.", "Our DFT code, r²SCAN single point (20 atoms, 128 k-points, spin-polarised, light settings): 98 s on 16 vCPUs (Intel Xeon).", "Our DFT code, r²SCAN single point with band energies (10 atoms, 512 k-points, bands at 115 k-points, spin-polarised): 71 s on 16 vCPUs (Intel Xeon).", "Our DFT code, r²SCAN single point with density of states (10 atoms, 147 k-points, 1,176-point k-mesh for the density of states, spin-polarised): 45 s on 16 vCPUs (Intel Xeon).", "Our DFT code, r²SCAN+SOC single point with density of states (10 atoms, 147 k-points, 1,176-point k-mesh for the density of states): 1.9 min on 16 vCPUs (Intel Xeon).", "Together these used 6.2 vCPU-hours."]}}